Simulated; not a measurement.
{"formula": "HfAl3", "space_group": "I4/mmm", "property": "Bader charges", "method": {"name": "r²SCAN, with Bader's analysis of the density", "program": "our DFT code", "known_error": "In our tests on over 100 crystals, our DFT code's and VASP's mean charges of an element differed by 0.01 e in the median, and by about 0.3 e at most, in perchlorates, where our DFT code's match a calculation with all the electrons."}, "notes": ["A Bader charge is not an oxidation state: in a salt it's usually smaller, and in an alloy it also counts how the atoms share the space.", "Our own script averages the atoms' charges, and gives any maximum of the density on a bond between two like atoms of a non-metal or metalloid to those atoms.", "Electrons between the atoms, as in an electride, count as an atom's unless the density has a maximum there.", "The values leave out spin–orbit coupling."], "caution": "The crystal's structure or ground state is in some doubt; see the notes after the results.", "values": {"mean_charges_e": {"Hf": 0.74, "Al": -0.25}, "mean_basin_volumes_Å3": {"Hf": 17.0, "Al": 17.0}}, "structure": {"cell": {"a": 3.921, "c": 8.858}, "sites": [["Hf", "2a", 0, 0, 0], ["Al", "2b", 0, 0, 0.5], ["Al", "4d", 0, 0.5, 0.25]], "relaxed_in": "r²SCAN", "starting_structure": "a calculated one from the Materials Project"}, "ground_state": {"method": "r²SCAN", "program": "our DFT code", "energy_above_hull_meV_per_atom": 14, "magnetic_order": "none"}, "notes_on_the_results": {"notes": ["The remaining notes are on the crystal's structure and ground state.", "The crystal lies 14 meV per atom above another structure of this formula, one from the Materials Project in space group I4/mmm too but with its atoms arranged differently."]}, "run_times": {"this_property": ["Our DFT code, r²SCAN single point with Bader charges (4 atoms, 3,200 k-points): 15 s on 4 vCPUs (AMD EPYC)."]}}